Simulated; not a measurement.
{"formula": "Ru4ZnP2", "space_group": "Pnma", "property": "Mössbauer parameters", "of": {"nucleus": "99Ru"}, "method": {"name": "r²SCAN", "program": "dft", "known_error": "In our tests its isomer shifts missed 11 measured ones by 0.06 mm/s on average, of a range of 1.9."}, "notes": ["The parameters are for atoms at rest. Velocities are for the γ ray of 89.4 keV. The coupling is eQVzz, for the excited level's tabulated quadrupole moment Q of +231 mb (Stone, IAEA, INDC(NDS)-0833, 2021). A site's number counts its element's sites in the structure's order.", "The isomer shift is against Ru metal, from the density at the nucleus by a straight line that is fitted to the measured shifts of 11 sites. Four of those are complex ions, which we calculated in salts of our own choice. We haven't compared this nucleus's calculated couplings with measured ones."], "structure": {"cell": {"a": 16.379, "b": 3.823, "c": 5.956}, "sites": [["Ru", "4c", 0.0416, 0.25, 0.1337], ["Ru", "4c", 0.1761, 0.25, 0.7522], ["Ru", "4c", 0.1924, 0.25, 0.301], ["Ru", "4c", 0.4314, 0.25, 0.0259], ["Zn", "4c", 0.357, 0.25, 0.5303], ["P", "4c", 0.0341, 0.25, 0.7505], ["P", "4c", 0.287, 0.25, 0.0188]], "relaxed_in": "r²SCAN", "starting_structure": "a calculated one from the Alexandria database"}, "values": {"sites": {"Ru1": {"isomer_shift_mm_per_s": -0.44, "quadrupole_coupling_mm_per_s": -0.09, "Vzz_1e21_V_per_m2": -1.17, "asymmetry": 0.68, "Vzz_axis": "at 65° to its shortest bond (to P)"}, "Ru2": {"isomer_shift_mm_per_s": -0.55, "quadrupole_coupling_mm_per_s": 0.22, "Vzz_1e21_V_per_m2": 2.78, "asymmetry": 0.11, "Vzz_axis": "at 57° to its shortest bond (to P)"}, "Ru3": {"isomer_shift_mm_per_s": -0.4, "quadrupole_coupling_mm_per_s": 0.07, "Vzz_1e21_V_per_m2": 0.92, "asymmetry": 0.32, "Vzz_axis": "at 16° to its shortest bond (to P)"}, "Ru4": {"isomer_shift_mm_per_s": -0.56, "quadrupole_coupling_mm_per_s": 0.26, "Vzz_1e21_V_per_m2": 3.39, "asymmetry": 0.4, "Vzz_axis": "at 56° to its shortest bond (to P)"}}, "mean_isomer_shift_mm_per_s": -0.49}, "ground_state": {"method": "r²SCAN", "program": "dft", "energy_above_hull_meV_per_atom": 0, "magnetic_order": "none"}, "notes_on_the_results": {"notes": ["By Löwdin's projections, Ru1's d orbitals hold 7.54 electrons, and dxy + dx²−y² − (dxz + dyz)/2 − dz² is +0.03, with z along the axis of Vzz; Ru2's d orbitals hold 7.57 electrons, and dxy + dx²−y² − (dxz + dyz)/2 − dz² is +0.03, with z along the axis of Vzz; Ru4's d orbitals hold 7.46 electrons, and dxy + dx²−y² − (dxz + dyz)/2 − dz² is +0.05, with z along the axis of Vzz. These counts move charge from anions to cations, so they compare only between sites with like neighbours, and to about 0.03 electron. A positive imbalance makes Vzz more positive, but uneven p orbitals, which aren't counted, often outweigh it."]}, "run_times": {"this_property": ["r²SCAN single point with electric field gradients, 2 runs (28 atoms): 34 s (140 k-points) and 43 s (280 k-points) on 16 vCPUs (Intel Xeon).", "r²SCAN single point (28 atoms, 240 k-points): 72 s on 16 vCPUs (Intel Xeon).", "Together these used 40 vCPU-minutes."]}}